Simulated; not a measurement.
{"formula": "BaBiBS4", "space_group": "C2/m", "property": "point defect", "of": {"defect": "S vacancy", "site": ["S", "4i", 0.3397, 0, 0.9546]}, "method": {"name": "r²SCAN supercell at one k-point, searched from several starting structures in PBEsol, corrected for its size, and set against HSE06's band edges", "program": "VASP 6.6.1, with our DFT code for the band edges and the permittivity, and pydefect 0.10.1 for the correction", "known_error": "Seven anion vacancies' levels were 0.6 eV from measured ones on average; formation energies were 0.5 eV off for Schottky and Frenkel pairs, nearly all in halides, and a like calculation of neutral oxygen vacancies was 0.8 eV off."}, "notes": ["In such a compound of Bi, HSE06's gap may be too wide as well as too narrow, and the levels' depths err with it. The edges' error also passes into the formation energies of charged states, and of those with a shallow or localised carrier.", "The remaining notes are on the crystal's structure and ground state.", "Without spin–orbit coupling, the gap in r²SCAN of a compound of Pb, Bi or Po can be far wider than the real one, as it is in PbTe and Bi₂Te₃.", "With spin–orbit coupling a gap in r²SCAN is usually too narrow, so it needn't be nearer the real one than the gap without."], "values": {"host_band_gap_eV": 2.79, "stable_charges": [2, 0, -2], "transition_levels": [{"charges": "+2/0", "above_valence_band_eV": 1.74, "below_conduction_band_eV": 1.05}, {"charges": "0/-2", "above_valence_band_eV": 1.76, "below_conduction_band_eV": 1.02}], "formation_energy_with_fermi_level_at_valence_band_top_eV": {"+2": -2.04, "+1": -0.2, "0": 1.44, "-1": 3.44, "-2": 4.97}, "formation_energy_with_fermi_level_in_mid_gap_eV": 0.75, "growth_for_these_energies": {"favours_the_defect": "most", "chemical_potentials_from_elements_at_0_K_eV": {"S": -0.77}, "in_equilibrium_with": ["elemental Bi", "solid BaB₂S₄ from the Materials Project", "solid Ba₇B₄S₁₃ from the Materials Project"]}, "opposite_growth": {"chemical_potentials_from_elements_at_0_K_eV": {"S": 0.0}, "in_equilibrium_with": ["elemental S"], "adds_to_formation_energy_eV": 0.77}, "capture_of_a_carrier": {"charge_before": -2, "captures": "hole", "zero_phonon_line_eV": 1.53, "relaxation_energy_eV": 0.53, "mean_phonon_energy_meV": 21, "huang_rhys_factor": 24.9, "classical_barrier_to_nonradiative_capture_eV": 0.48, "emission_peak_if_radiative_eV": 1.01, "emission_width_at_300_K_eV": 0.4}}, "structure": {"cell": {"a": 15.173, "b": 6.269, "c": 7.676, "beta": 101.29}, "sites": [["Ba", "4i", 0.1805, 0, 0.1905], ["Bi", "4i", 0.4515, 0, 0.2419], ["B", "4i", 0.1041, 0, 0.656], ["S", "4i", 0.0348, 0, 0.82], ["S", "4i", 0.3397, 0, 0.9546], ["S", "8j", 0.1395, 0.2477, 0.5708]], "relaxed_in": "r²SCAN", "starting_structure": "a measured one from the Crystallography Open Database"}, "ground_state": {"method": "r²SCAN", "program": "our DFT code", "energy_above_hull_meV_per_atom": 0, "magnetic_order": "none"}, "notes_on_the_results": {"notes": ["Charges from +2 to −2 were calculated, in a supercell of 56 atoms whose images lie 9.9 Å apart. There, at one mean-value k-point, away from Γ, VASP relaxed eleven defect structures with PBEsol, and then, with r²SCAN, the best at each charge that the defect held. A relaxation stops, often at its first step in the second functional, once it is predicted to gain under 4 meV more in the first or 8 meV in the second, and that gain is counted. One that runs out of steps may have up to 50 meV left. The size correction (after Kumagai and Oba) uses a static permittivity taken as 8 to over 200 by axis. In our DFT code's perturbation theory with r²SCAN a polar vibration is too near zero in frequency to fix the permittivity, and that vibration is taken as real and very soft. Of three sites it is on the one that is lowest at a charge of +2, by 0.21 and 0.48 eV in PBEsol. Its other charges were started only there, and on another site its levels may differ.", "Aligned by the mean electrostatic potential, HSE06's valence-band top lies 0.34 eV below r²SCAN's, and its conduction-band bottom 0.11 eV above r²SCAN's, whose gap is 2.34 eV with the supercell's settings. These values leave out spin–orbit coupling, which narrows the ground state's gap by 0.31 eV. Unless it is said below, a deep level stays put while those edges move, so its depth changes by that edge's shift.", "The level (+2/0) takes more than one electron at once (negative U), and there the charge +1 lies 0.10 eV higher. The level (0/−2) takes more than one electron at once (negative U), and there the charge −1 lies 0.23 eV higher.", "At a charge of +2, its nearest Bi (at first 2.51 Å away) moves about 0.8 Å outwards. At a charge of 0, its nearest Bi (at first 2.51 Å away) moves about 0.15 Å inwards. At a charge of −2, its nearest Bi (at first 2.51 Å away) moves about 0.75 Å inwards.", "At a charge of −2 the defect can capture a hole from the valence-band top, which frees 1.53 eV. The atoms then move, by 6.2 amu^½ Å in mass-weighted distance, and give 0.53 eV to phonons, so the emission peaks at 1.01 eV. Of that relaxation, 0.27 eV is the correction for the cell's size, mostly for the ions' polarisation beyond it. The motion and its forces are only those within the cell. By the forces that set off that motion, the phonons' mean energy is 21 meV, and so the Huang–Rhys factor is 25. That makes the band 0.25 eV wide at half its height in the cold, and 0.40 eV at 300 K. The two states' parabolas cross 0.48 eV up, which is the classical barrier to capture without light. Any error in HSE06's gap passes into these energies. This capture is at the level (−1/−2), 1.53 eV above the valence-band top and 1.25 eV below the conduction-band bottom. That isn't among the levels above, since the state at a charge of −1 misses being stable by 0.23 eV where it comes nearest. In that state, with one unpaired electron and 73% of the atoms' spin on one Bi, its nearest Bi (at first 2.51 Å away) moves about 0.45 Å inwards. Stiff modes rule the phonons' mean energy, so the Huang–Rhys factor is a lower bound. The hole is taken from its band's edge, though by this method it first traps itself in this crystal, by 0.67 eV, which would lower the zero-phonon line by as much. In our tests in GaN, this method's emission peaks were 0.15 to 0.9 eV too low.", "With the Fermi level less than 1.02 eV above the valence-band top, or less than 0.30 eV below the conduction-band bottom, its energy is below zero, so it would form until it had pushed the Fermi level back."]}, "run_times": {"this_property": ["Our DFT code, r²SCAN single point (14 atoms, 30 k-points): 9 s on 4 vCPUs (AMD EPYC).", "Our DFT code, HSE06 single point with band energies (14 atoms, 30 k-points, bands at 5 k-points): 3.0 min on 16 vCPUs (AMD EPYC).", "Our DFT code, r²SCAN single point with band energies (14 atoms, 64 k-points, bands at 4 k-points): 15 s on 4 vCPUs (AMD EPYC).", "Our DFT code, r²SCAN DFPT Γ-point phonons, permittivity and Born charges with their ground state (14 atoms, 48 k-points, further k-points of its own for the field's response): 59 s on 16 vCPUs (AMD EPYC).", "Our DFT code, r²SCAN DFPT Γ-point phonons with their ground state (14 atoms, 192 k-points): 82 s on 16 vCPUs (AMD EPYC).", "pydefect, finite-size charge corrections, 16 runs: 3 to 6 s each on 4 vCPUs, summing to 73 s.", "Its runs, timed or not, include those on the perfect crystal, and any on an element, but not those behind its hull of competing phases."]}}